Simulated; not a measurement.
{"formula": "Zn2P2O7", "space_group": "C2", "property": "refractive index and optical absorption", "method": {"name": "r²SCAN by independent particles, moved to HSE06's gap, without excitons, local fields, phonons or spin–orbit coupling", "program": "dft", "known_error": "In our tests on 54 crystals with direct gaps over 1.2 eV, it missed the refractive index measured below the gap by 3% on average, while Abbe numbers were about a quarter too high, and absorption near the edge was often only half the measured."}, "notes": ["The remaining notes are on the crystal's structure and ground state.", "The gap in r²SCAN is typically 20 to 30% too narrow, by our tests."], "values": {"refractive_index_at_long_wavelengths": 1.55, "electronic_permittivity": 2.42, "refractive_index_at_589_nm": 1.57, "refractive_index_at_589_nm_by_polarisation": {"at 44° from a": 1.56, "along b": 1.56, "at 24° from c": 1.57}, "birefringence_at_long_wavelengths": 0.01, "birefringence_at_589_nm": 0.01, "abbe_number": 70, "onset_of_direct_absorption_at_1_per_μm_eV": 6.56, "onset_above_band_gap_eV": 0.6, "onset_of_direct_absorption_at_10_per_μm_eV": 7.34, "direct_absorption_at_589_nm_per_μm": 0, "efficiency_of_an_ideal_solar_cell_0.5_μm_thick_by_direct_absorption_percent": 0.0}, "structure": {"cell": {"a": 9.489, "b": 5.047, "c": 7.003, "beta": 110.3}, "sites": [["Zn", "4c", 0.2253, 0, 0.6559], ["P", "4c", 0.0644, 0.984, 0.2114], ["O", "2a", 0, 0.147, 0], ["O", "4c", 0.0621, 0.8792, 0.7279], ["O", "4c", 0.1584, 0.1854, 0.3738], ["O", "4c", 0.1621, 0.7699, 0.1739]], "relaxed_in": "r²SCAN", "starting_structure": "a calculated one from the Open Quantum Materials Database"}, "ground_state": {"method": "r²SCAN", "program": "dft", "energy_above_hull_meV_per_atom": 57, "magnetic_order": "none"}, "notes_on_the_results": {"notes": ["Every transition is moved up by 1.30 eV, which makes the least direct gap 6.30 eV, as in HSE06. The band gap in HSE06 is 5.96 eV, and without phonons nothing is absorbed between the two.", "The transition across r²SCAN's least direct gap, at Γ, is weak: its Kane energy 2|p|²/m is 0.20 eV, as a mean over polarisations. The first transition at that point whose mean Kane energy is 1 eV or more lies 0.53 eV higher.", "Some polarisation reaches 1 per μm at 6.44 eV, and at 6.79 eV all of them do, a spread of 0.36 eV. The first polarisation lies at 28° from a and the last at 38° from c, 79° apart.", "The onsets share the error of HSE06's gap. In our tests on crystals other than halides to which it gave 4 to 6 eV, HSE06 missed 14 measured band gaps by 0.4 eV on average, nearly always too narrow, and 28 edges of absorption by as much, either way.", "The remaining notes are on the crystal's structure and ground state.", "The crystal lies 57 meV per atom above another structure of this formula, one from the Materials Project in space group Pbcm.", "Another structure of this formula, a measured one (COD 2310787) in space group C2/c, lies 54 meV per atom below the crystal."]}, "run_times": {"this_property": ["HSE06 single point with band energies (11 atoms, 30 k-points, bands at 4 k-points): 16 s on 16 vCPUs (Intel Xeon).", "r²SCAN single point with independent-particle optics (11 atoms, 108 k-points, 72 bands, k·p interpolation between the k-points): 64 s on 4 vCPUs (Intel Xeon).", "r²SCAN single point with independent-particle optics (11 atoms, 108 k-points, 1 k-point for the optics, 22 empty bands): 34 s on 4 vCPUs (Intel Xeon).", "Together these used 11 vCPU-minutes."]}}